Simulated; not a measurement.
{"formula": "Sr2AuIn", "space_group": "P4/mmm", "property": "Mössbauer parameters", "of": {"nucleus": "197Au"}, "method": {"name": "r²SCAN", "program": "dft", "known_error": "Those of linear gold(I) were 11 to 38% too small, and those of square-planar gold(III) up to 1.9 mm/s off, most of all where the measured one is near zero."}, "notes": ["Spin–orbit coupling is left out, which can move the gradients at and beside Au and In. In our tests it moved some heavy elements' by next to nothing, and Bi's in Bi₂Se₃ by over half.", "The line was fitted to shifts from −1.47 to +2.45 mm/s, so one outside that range may be further off."], "values": {"sites": {"Au": {"isomer_shift_mm_per_s": null, "quadrupole_splitting_mm_per_s": -0.44, "Vzz_1e21_V_per_m2": -4.11, "asymmetry": 0, "Vzz_axis": "along c"}}}, "structure": {"cell": {"a": 3.829, "c": 8.319}, "sites": [["Sr", "2g", 0, 0, 0.2291], ["Au", "1c", 0.5, 0.5, 0], ["In", "1d", 0.5, 0.5, 0.5]], "relaxed_in": "r²SCAN", "starting_structure": "a calculated one from the Alexandria database"}, "ground_state": {"method": "r²SCAN", "program": "dft", "energy_above_hull_meV_per_atom": 58, "magnetic_order": "none"}, "notes_on_the_results": {"notes": ["The parameters are for atoms at rest. Velocities are for the γ ray of 77.3 keV. The splitting has the sign of eQVzz, for the ground level's tabulated quadrupole moment Q of +547 mb (Stone, IAEA, INDC(NDS)-0833, 2021).", "At Au the isomer shift comes out as +6.89 mm/s.", "By Löwdin's projections in the DFT code, Au's d orbitals hold 9.71 electrons, and dxy + dx²−y² − (dxz + dyz)/2 − dz² is 0.00, with z along the axis of Vzz. These counts move charge from anions to cations, so they compare only between sites with like neighbours, and to about 0.03 electron. A positive imbalance makes Vzz more positive, but uneven p orbitals, which aren't counted, often outweigh it.", "The isomer shift is against a source in Pt, from the density at the nucleus by a straight line that is fitted to the measured shifts of 12 sites. It misses those by nearly a fifth of their range, so the shift isn't given as a value."]}, "run_times": {"this_property": ["r²SCAN single point with electric field gradients (4 atoms, 8,100 k-points): 35 s on 4 vCPUs (Intel Xeon).", "r²SCAN single point with electric field gradients on a coarser k-mesh as a check (4 atoms, 3,150 k-points): 83 s on 4 vCPUs (Intel Xeon).", "r²SCAN single point (4 atoms, 1,690 k-points): 19 s on 4 vCPUs (AMD EPYC).", "Together these used 9.1 vCPU-minutes."]}}